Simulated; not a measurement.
{"formula": "SrPdZn11", "space_group": "C2/m", "property": "relaxed structure and formation energy", "method": {"name": "r²SCAN", "program": "dft", "known_error": "On alloys and other crystals with few anions or none in our tests, it missed measured formation enthalpies by 0.05 eV per atom and volumes by 1.5% on average. Its competing phases and elements may have used any of our builds. Put on one zero, their energies agreed within 0.13 meV per atom in nine of ten, but about one magnetic run in fifty ended in another state."}, "notes": ["A learned potential took the relaxation's first steps, and DFT finished it. No distortion of lower symmetry was looked for, except any that an order of spins or orbitals brings, so the crystal may be unstable against one.", "The hull is built from a list of measured and predicted phases of these elements, in the same method. Most of those were relaxed by a learned potential and then loosely by DFT, which in a few left the potential's cell as it was.", "In our tests the cohesive energies of 22 transition metals missed by 0.4 eV per atom on average, and a compound carries its elements' errors in proportion.", "The states at the Fermi level are averaged over about 0.1 eV.", "A label such as Zn1 counts that element's sites, in the structure's order.", "The formation energy is relative to fcc Sr (ferromagnetic in r²SCAN, unlike the real metal; the moments lower that metal by about 8 meV per Sr atom), fcc Pd (ferromagnetic in r²SCAN, unlike the real metal; the moments lower that metal by about 10 meV per Pd atom) and hcp Zn.", "Our list of phases has no other structure of this formula, so none was compared."], "values": {"formation_energy_eV_per_atom": -0.219, "energy_above_hull_meV_per_atom": 68, "cohesive_energy_eV_per_atom": 1.92, "band_gap_eV": 0.0, "states_at_fermi_level_per_eV_per_atom": 0.36, "unenhanced_sommerfeld_coefficient_mJ_per_K2_per_mol_of_atoms": 0.86, "density_g_per_cm3": 7.3, "volume_Å3_per_atom": 15.98, "magnetic_order": "none", "dimensions_of_bonding": 3, "is_polar": false, "nearest_neighbours_Å": {"Pd–Zn": 2.55, "Zn–Zn": 2.55, "Sr–Zn": 3.22}, "neighbours": {"Sr": "18 Zn at 3.22 to 3.45 Å and 2 Pd at 3.41 Å", "Pd": "10 Zn (2 at 2.55, 4 at 2.62 and 4 at 2.73 Å) and 2 Sr at 3.41 Å [icosahedron]", "Zn1": "2 Pd at 2.55 Å, 8 Zn (4 at 2.60 and 4 at 2.79 Å) and 2 Sr at 3.43 Å [icosahedron]", "Zn2": "10 Zn at 2.55 to 2.79 Å and 2 Sr at 3.45 Å [icosahedron]", "Zn3": "9 Zn at 2.58 to 3.00 Å, 1 Pd at 2.62 Å and 2 Sr at 3.29 and 3.30 Å [distorted icosahedron]", "Zn4": "12 Zn at 2.60 to 3.22 Å, 1 Pd at 2.73 Å and 1 Sr at 3.22 Å"}, "lowest_mixture_of_other_formulas": [{"formula": "Sr4Zn51", "space_group": "R-3", "share_of_atoms": 0.81, "formation_energy_eV_per_atom": -0.219, "structure_is_from": "the Materials Project"}, {"formula": "SrPd2Zn3", "space_group": "P6/mmm", "share_of_atoms": 0.108, "formation_energy_eV_per_atom": -0.561, "structure_is_by_analogy": true}, {"formula": "PdZn", "space_group": "P4/mmm", "share_of_atoms": 0.082, "formation_energy_eV_per_atom": -0.596, "structure_is_from": "the Materials Project"}], "energy_above_that_mixture_meV_per_atom": 68}, "structure": {"cell": {"a": 5.1, "b": 12.842, "c": 6.816, "beta": 111.48}, "sites": [["Sr", "2a", 0, 0, 0], ["Pd", "2c", 0, 0, 0.5], ["Zn", "2d", 0, 0.5, 0.5], ["Zn", "4e", 0.25, 0.25, 0], ["Zn", "8j", 0.1139, 0.3834, 0.2304], ["Zn", "8j", 0.1689, 0.177, 0.3585]], "relaxed_in": "r²SCAN", "before_relaxation": {"source": "a calculated one from the Alexandria database", "space_group": "C2/m", "cell": {"a": 5.235, "b": 13.005, "c": 6.834, "beta": 111.05}, "sites": [["Sr", "2a", 0, 0, 0], ["Pd", "2c", 0, 0, 0.5], ["Zn", "2d", 0, 0.5, 0.5], ["Zn", "4e", 0.25, 0.25, 0], ["Zn", "8j", 0.1111, 0.3858, 0.2257], ["Zn", "8j", 0.1637, 0.1764, 0.3587]]}}, "notes_on_the_results": {"notes": ["No lower state came from starting with parallel spins."]}, "run_times": {"relaxation_and_ground_state": ["The learned potential PET-MAD, first guess at the structure, which DFT may not use (13 atoms): 16 s on 4 vCPUs (AMD EPYC).", "r²SCAN single point, 2 runs (13 atoms): 12 s (192 k-points, light settings) and 18 s (48 k-points, spin-polarised) on 4 vCPUs (AMD EPYC).", "r²SCAN single point, 3 runs (13 atoms): from 12 s (192 k-points, spin-polarised, light settings) to 16 s (450 k-points) on 16 vCPUs (AMD EPYC), summing to 43 s.", "r²SCAN relaxation, 2 runs (13 atoms, 5 steps): 18 s (192 k-points) and 34 s (450 k-points) on 16 vCPUs (AMD EPYC).", "r²SCAN single point with band energies (13 atoms, 240 k-points, bands at 338 k-points): 32 s on 16 vCPUs (AMD EPYC).", "Together these used 37 vCPU-minutes."]}}